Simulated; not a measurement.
{"formula": "RbY(TeO3)2", "space_group": "Pnma", "property": "effective masses", "method": {"name": "r²SCAN without spin–orbit coupling or phonons, as the bare bands' conductivity masses, averaged over each edge's carriers at 300 K", "program": "The DFT code and BoltzTraP2 26.3.1", "known_error": "In our tests against HSE06 with spin–orbit coupling, r²SCAN's mean masses were 8% off for the electrons of 12 semiconductors and 13% off for the holes of nine, which were mostly too light."}, "notes": ["A carrier's mass is the harmonic mean over directions.", "The distance to the next band is the least at one k-point, among the states within 0.1 eV of the edge.", "The remaining notes are on the crystal's structure and ground state.", "The gap in r²SCAN is typically 20 to 30% too narrow, by our tests."], "values": {"electron_mass_mₑ": 1.7, "electron_masses_by_direction_mₑ": {"along b": 1.1, "along a": 1.8, "along c": 3.6}, "electron_density_of_states_mass_mₑ": 1.9, "effective_density_of_conduction_states_at_300_K_per_cm3": 6.4e+19, "conduction_bottom_at": "Γ", "distance_to_the_next_conduction_band_eV": 0.03, "hole_mass_mₑ": 1.8, "hole_masses_by_direction_mₑ": {"along a": 1.0, "along c": 2.4, "along b": 4.0}, "hole_density_of_states_mass_mₑ": 2.1, "effective_density_of_valence_states_at_300_K_per_cm3": 7.5e+19, "valence_top_at": "Γ", "distance_to_the_next_valence_band_eV": 0.22}, "structure": {"cell": {"a": 13.821, "b": 6.062, "c": 8.679}, "sites": [["Rb", "4c", 0.1338, 0.25, 0.0045], ["Y", "4c", 0.4073, 0.25, 0.7875], ["Te", "4c", 0.1954, 0.25, 0.506], ["Te", "4c", 0.4232, 0.25, 0.2165], ["O", "4c", 0.3273, 0.25, 0.5571], ["O", "4c", 0.4778, 0.25, 0.0203], ["O", "8d", 0.0081, 0.5143, 0.8003], ["O", "8d", 0.1985, 0.0131, 0.3691]], "relaxed_in": "r²SCAN", "starting_structure": "a measured one from the Crystallography Open Database"}, "ground_state": {"method": "r²SCAN", "program": "dft", "energy_above_hull_meV_per_atom": 0, "magnetic_order": "none"}, "run_times": {"this_property": ["r²SCAN single point with band energies, 6 runs (40 atoms, 12 k-points): from 43 s (bands at 24 k-points) to 1.8 min (bands at 320 k-points) on 16 vCPUs, summing to 7.1 min.", "BoltzTraP2, band interpolation and Boltzmann transport (40 atoms, 8 bands, 645 irreducible k-points): 16 s on 4 vCPUs (AMD EPYC).", "Together these used 1.9 vCPU-hours."]}}